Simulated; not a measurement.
{"formula": "Sc2Ti4In3C3", "space_group": "C2/c", "property": "orbital make-up of the electronic states", "method": {"name": "r²SCAN, with Löwdin's projections of the states", "program": "our DFT code", "known_error": "In our tests on 61 crystals, our DFT code and VASP agreed within 0.05 eV on a centre and 1 point on a share nine times in ten, but another choice of orbitals often changes a share by 10 to 60% of itself, and typically moves a centre by 0.1 eV, or by 0.3 for an early metal's d and 0.7 for a metal's p."}, "notes": ["Our DFT code projects the states on free atoms' orbitals, made orthogonal by Löwdin's method, and our own script averages over energy, so counts and shares are approximate.", "A shell's centre is the mean energy of the middle 80% of its filled states, over all its element's atoms, and its marks are the means around their 10% and 90% points. Its count includes its share of the bonds, so a formally empty shell has one too.", "Energies are from the Fermi level, and states are counted down to −17 eV. A shell may have gaps between its marks, so its centre is a mean and needn't be a level. Weight in a distant band can pull a mark far out, and the centre too.", "Densities of states are of both spins, and are converged to about 5%, except beside narrow peaks and in dips. Those at the Fermi level are averaged over about 0.1 eV, so beside a steep edge they take in its tail.", "The rest of the states lies in shells that aren't named, such as most elements' outer s, or in no orbital, as between the atoms. Most metals' empty p shells aren't projected on, so their neighbours' counts and shares take in part of that weight.", "The d shell of Sc is wide enough to take in part of the neighbours' states, so its weight in the filled states and at the Fermi level can be too high.", "These states are calculated without spin–orbit coupling, which would split In 5p."], "structure": {"cell": {"a": 9.622, "b": 5.558, "c": 14.732, "beta": 102.72}, "sites": [["Sc", "8f", 0.0499, 0.0805, 0.9097], ["Ti", "8f", 0.1086, 0.4104, 0.075], ["Ti", "8f", 0.2277, 0.42, 0.425], ["In", "4e", 0, 0.5326, 0.25], ["In", "8f", 0.1923, 0.1084, 0.2513], ["C", "4c", 0.25, 0.25, 0], ["C", "8f", 0.0871, 0.2611, 0.5]], "relaxed_in": "r²SCAN", "starting_structure": "a calculated one from the Open Quantum Materials Database"}, "values": {"filled_shells": {"Sc 3d": {"electrons_per_atom": 1.8, "centre_eV": -2.15, "lower_mark_eV": null, "upper_mark_eV": -0.3}, "Ti 3d": {"electrons_per_atom": 2.8, "centre_eV": -2.12, "lower_mark_eV": null, "upper_mark_eV": -0.4}, "In 5s": {"electrons_per_atom": 1.2, "centre_eV": -5.51, "lower_mark_eV": -8.4, "upper_mark_eV": -1.9}, "In 5p": {"electrons_per_atom": 2.4, "centre_eV": -2.67, "lower_mark_eV": null, "upper_mark_eV": -0.7}, "C 2p": {"electrons_per_atom": 3.4, "centre_eV": -3.06, "lower_mark_eV": -4.3, "upper_mark_eV": -2.1}}, "states_at_the_fermi_level_per_eV_per_atom": 0.44, "mean_states_per_eV_per_atom_in_ranges_from_the_fermi_level": {"−1.5 to 0 eV": 0.55, "−0.3 to 0 eV": 0.42, "0 to 0.3 eV": 0.48, "0 to 1.5 eV": 0.51}, "shares_at_the_fermi_level_percent": {"Ti 3d": 58, "Sc 3d": 22, "In 5p": 11, "C 2p": 3, "In 5s": 2, "the rest": 4}, "states_at_the_fermi_level_per_eV_per_atom_of_its_element": {"Sc 3d": 0.58, "Ti 3d": 0.78, "In 5s": 0.043, "In 5p": 0.19, "C 2p": 0.057}}, "ground_state": {"method": "r²SCAN", "program": "our DFT code", "energy_above_hull_meV_per_atom": 56, "magnetic_order": "none"}, "notes_on_the_results": {"notes": ["Part of Sc 3d lies far down, among the s bands, which pull its lower mark down to −7.1 eV, so that isn't given as a value.", "Part of Ti 3d lies far down, among the s bands, which pull its lower mark down to −6.0 eV, so that isn't given as a value.", "Part of In 5p lies far down, among the s bands, which pull its lower mark down to −7.0 eV, so that isn't given as a value.", "Within 1.5 eV of the Fermi level the density of states, per eV and atom and averaged over about 0.1 eV, is highest (0.98) at −0.90 eV. It stays above half of that from −1.18 to −0.63 eV. Within 1.5 eV of the Fermi level it is lowest (0.32) at +0.45 eV."]}, "run_times": {"this_property": ["Our DFT code, r²SCAN single point with density of states (24 atoms, 8×8×8 k-mesh, 14×14×14 k-mesh for the density of states): 9.2 min on 16 vCPUs (Intel Xeon)."]}}